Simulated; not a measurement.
{"formula": "Bi2MgO6", "space_group": "P4_2/mnm", "property": "point defect", "of": {"defect": "Li on Mg's site"}, "method": {"name": "r²SCAN supercell at one k-point, searched from several starting structures in PBEsol, relaxed in VASP, given its energies by single points in our DFT code, corrected for its size, and set against HSE06's band edges", "program": "VASP 6.6.1 for the supercells' structures, with our DFT code for their energies, our DFT code for the band edges and the permittivity, and pydefect 0.10.1 for the correction", "known_error": "Twenty-four acceptors' levels were 0.26 eV from measured ones on average, and mostly too deep; formation energies were 0.5 eV off for Schottky and Frenkel pairs, nearly all in halides, and a like calculation of neutral oxygen vacancies was 0.8 eV off. All those tests but the oxygen vacancies' had VASP's energies for the supercells, and not our DFT code's. The cells weren't relaxed again in our DFT code, which would usually change the energies only slightly."}, "notes": ["Charges from +1 to −1 were calculated, in a supercell of 72 atoms whose images lie 9.7 Å apart. There, at one mean-value k-point, away from Γ, VASP relaxed eight defect structures with PBEsol, and then, with r²SCAN, the best at each charge that the defect held. A relaxation stops, often at its first step in the second functional, once it is predicted to gain under 4 meV more in the first or 8 meV in the second, and that gain is counted. One that runs out of steps may have up to 50 meV left. The size correction (after Kumagai and Oba) uses a static permittivity of 12.0 to 16.0 by axis, from our DFT code's perturbation theory with r²SCAN. That functional gives this crystal a direct gap of only 0.10 eV, so the permittivity is a rough one, from a coarse k-mesh that avoids the points of high symmetry.", "The values leave out spin–orbit coupling.", "The remaining notes are on the crystal's structure and ground state.", "The ground state's two gaps alone don't show whether spin–orbit coupling has inverted the bands."], "caution": "Some of these results are doubtful; see the notes after them.", "values": {"host_band_gap_eV": 1.04, "stable_charges": null, "transition_levels": [{"charges": "+1/-1", "above_valence_band_eV": null, "below_conduction_band_eV": null}], "formation_energy_with_fermi_level_at_valence_band_top_eV": {"+1": null, "-1": 2.72}, "formation_energy_with_fermi_level_in_mid_gap_eV": null, "growth_for_these_energies": {"chemical_potentials_from_elements_at_0_K_eV": {"Li": -3.41, "Mg": -5.98}, "in_equilibrium_with": ["the phases into which the crystal would decompose, in its place", "solid BiO₂ from the Materials Project", "solid Bi₂Mg₄O₉ from Alexandria", "solid LiBiO₃ from the Materials Project"]}}, "structure": {"cell": {"a": 4.843, "c": 9.762}, "sites": [["Bi", "4e", 0, 0, 0.333], ["Mg", "2a", 0, 0, 0], ["O", "4f", 0.3035, 0.3035, 0], ["O", "8j", 0.3075, 0.3075, 0.3344]], "relaxed_in": "r²SCAN", "starting_structure": "a calculated one from the Materials Project"}, "ground_state": {"method": "r²SCAN", "program": "our DFT code", "energy_above_hull_meV_per_atom": 14, "magnetic_order": "none"}, "notes_on_the_results": {"notes": ["Aligned by the mean electrostatic potential, HSE06's valence-band top lies 0.90 eV below r²SCAN's, and its conduction-band bottom 0.11 eV above r²SCAN's, whose gap is 0.03 eV with the supercell's settings. Since its bands meet or nearly do, r²SCAN's edges needn't be the same states as HSE06's, so whatever rests on them is rough. Unless it is said below, a deep level stays put while those edges move, so its depth changes by that edge's shift.", "The formation energies and levels are from single points in our DFT code with r²SCAN, at the same k-point, on the structures that VASP relaxed: the perfect cell's and the defect's at charges of +1 and −1. The elements' energies are our DFT code's too, as the chemical potentials are. The structures, the spins and the orbitals that decide which states count are VASP's. So are r²SCAN's own gap and band edges above.", "The level (+1/−1) is where those two charges cross, but the charge 0 may be stable between them, since not every starting structure settled in the search for a distortion that traps its electron. The charge of −1 may not be stable at all, since the state at a charge of 0 may lie lower.", "At a charge of −1, it has 6 O at 2.05 to 2.10 Å, where Mg had 6 O at 2.08 Å. At a charge of +1, it has 6 O at 1.91 to 2.18 Å, where Mg had 6 O at 2.08 Å, and lies 0.3 Å off the site, and one O atom has moved 1.0 Å off its site.", "By these energies the crystal can't form from O₂ at 1000 K and 1 bar (−1.10 eV for O), so, of the growths that its competing phases allow, the one that needs the least of that gas is taken, whether or not it is the best. These energies put the crystal 11 meV per atom above its competing phases of other formulas, which is within the functional's error, so it is taken as level with them, which narrows the chemical potentials' range or fixes them.", "Not every starting structure settled in the search for a distortion that traps an electron at a charge of +1, so a lower state at a charge of 0 may have been missed.", "These further numbers aren't settled. With a calculated band mass of 0.18 free-electron masses, a hydrogen-like model would bind the electron at a charge of 0 by roughly 0.012 eV.", "This Li has no valence electron left to give once the defect's charge is −1, so at +1 the further holes are on the host's atoms, some of which may have formed a new bond. With so narrow a gap in r²SCAN the bands are far from parabolic, so the band mass is rough, and so is a shallow level's depth. Only the nearest neighbours are listed, so longer bonds may be left out.", "With two or more holes, this defect may have a lower structure than the search found, since two O atoms can then bond, and not every pair was tried. So the values that this is likeliest to change aren't given, and the others are for the structures that were found.", "The remaining notes are on the crystal's structure and ground state.", "In r²SCAN, a gap as narrow as this crystal's is often half the real one, or less."]}, "run_times": {"this_property": ["Our DFT code, HSE06 single point (18 atoms, 64 k-points): 32 s on 16 vCPUs (AMD EPYC).", "Our DFT code, r²SCAN single point with band energies (18 atoms, 72 k-points, bands at 4 k-points): 19 s on 4 vCPUs (Intel Xeon).", "Our DFT code, r²SCAN DFPT permittivity and Born charges with their ground state (18 atoms, 75 k-points): 2.5 min on 16 vCPUs (AMD EPYC).", "Our DFT code, r²SCAN DFPT Γ-point phonons with their ground state (18 atoms, 75 k-points): 15 min on 16 vCPUs (AMD EPYC).", "pydefect, finite-size charge corrections, 7 runs: 2 to 3 s each on 4 vCPUs, summing to 20 s.", "Our DFT code, r²SCAN single point, 3 runs (72 atoms, 1 k-point): from 25 s to 52 s (charged cell) on 4 vCPUs (Intel Xeon), summing to 2.1 min.", "Its runs, timed or not, include those on the perfect crystal, and any on an element, but not those behind its hull of competing phases."]}}